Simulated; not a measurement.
{"title": "A matched pair for the selective deposition of HfO₂: Hf(NEtMe)₄, with SiMe₃(NMe₂) as the inhibitor, on W(110) and on SiO₂", "precursor": "Hf(NEtMe)₄ [tetrakis(ethylmethylamido)hafnium]", "inhibitor": "SiMe₃(NMe₂) [(dimethylamino)trimethylsilane]", "co-reactant": "H₂O [water]", "series": ["Selective deposition: each precursor, after SiMe₃(NMe₂) [(dimethylamino)trimethylsilane], on two surfaces. The first is bare W(110), and the second is amorphous SiO₂ with 4.1 OH per nm²", "Selective deposition: Hf(NEtMe)₄ [tetrakis(ethylmethylamido)hafnium], after each inhibitor, on two surfaces. The first is bare W(110), and the second is amorphous SiO₂ with 4.1 OH per nm²"], "method": "Plane-wave PAW DFT, on periodic slabs. Learned potentials quenched any glass and proposed the poses and paths, and r²SCAN+rVV10 refined the lowest, so it gives the structures, bond lengths and charges. The other functionals' energies are single points on those structures, with hybrids only where the slab has a gap. A lower pose or path may exist, and only a few sorts of first reaction were searched. On a layer those were up to three sorts at what is left of the surface, and one attack on the inhibitor.", "known_errors": "Such calculations failed our test of whether they predict a measured selectivity. A kinetic rule, which we fixed beforehand, turned their energies into a call of growth on one surface, on the other, or with no selectivity. It was right for 22 of 50 published cases (44%), where always saying “no selectivity” is right for 25. Of the 25 selective cases it got 6 and had 3 backwards, and it called 9 of the other 25 selective. Where all the functionals agreed it was right for 19 of 38. On 24 further cases it got 11, as does that same guess. This tests the slabs, the energies and that rule together, and says nothing of any one energy's accuracy. The simpler comparisons of rates that are given here weren't tested themselves, and neither they nor the methods' agreement should be read as a forecast of whether or where a film grows. Each surface is one small, ideal patch, which is taken to stay as it is. A rate is that of the most reactive site that was found, however scarce, so a face with few such sites can seem as reactive as one with many. Steps, grain boundaries, dirt, later reactions, the precursor's decomposition in the gas and the growth of nuclei are left out, so a ratio of first steps' rates isn't a film's selectivity. This method's transition states missed our check against measurements: r²SCAN+rVV10 put 18 of 19, mostly of small molecules on silicon and metals, lower against the gas than experiments do, and was off by 0.38 eV on average (76% of their mean size, or 3.7 decades in a rate at 250 °C), and rev-vdW-DF2 by 0.30 eV (59%). A second check judged r²SCAN+rVV10's mean errors by pass marks that we fixed beforehand. Its measurements are mostly of small molecules, and its desorptions mostly of weakly bound ones, near 200 K. The 55 free-energy barriers to desorption from metals were 22% off, mostly too high, which passes, but is no better than guessing one value for all (rev-vdW-DF2 was 30% off, mostly too low, and misses). Without Au and Ag r²SCAN+rVV10's error is 32%, which would miss. The 31 on bare oxides and graphite were 18% off, which passes (rev-vdW-DF2 was 29% off, and misses). The 20 prefactors of desorption were 1.5 decades off, mostly too high, which only just passes, but is no better than guessing one value for all. The 16 free-energy barriers to a first reaction on metals were 26% off, mostly too low, which misses (rev-vdW-DF2 was 26% off, mostly too low, and misses). The 14 free-energy barriers to a layer's decomposition on metals were 51% off, mostly too high, which misses, and is no better than guessing one value for all (rev-vdW-DF2 was 50% off, and misses). The worst was four times too high, in a perfect layer that left its fragments no free site, and 3 more layers gave no value. The 10 chances that a precursor reacts at a collision were 4.2 decades off, too high in 8, which misses, and is no better than guessing one value for all (rev-vdW-DF2 was 4.0 decades off, too high in 8, and misses). About half of those references are our estimates from the dose that saturates a face, whereas the calculation is for its best site. The 12 chances that H₂ or CH₄ reacts at a collision with a metal were 1.6 decades off, too high in 12, which passes (rev-vdW-DF2 was 1.0 decades off, too high in 10, and passes). The 43 full layers' densities were 27% off, which misses. On metals the outcome was right for 42 of 43 molecules that react on heating, and 18 of 27 that leave whole, which misses. Another 5 of its slowest cases hadn't ended. No rate was checked for a precursor of Mo, Ru or Hf, on a native oxide, or for any precursor on a layer. The SiO₂ slab isn't in its lowest form. The values here count from the slab as it was prepared, unless they say otherwise.", "definitions": "Energies are electronic ones, in eV, with no zero-point term. A binding energy, a top and a reaction energy count from the surface and the molecule apart, and are negative where they lie lower. A reaction's top is its highest saddle, or what stands in for one, and its products may lie higher still. Its barrier is that top above the whole molecule's bound state, as it's given. No barrier was searched between that state and the gas or a path's start, so the desorption barrier is taken as the binding's size. A reaction's values are those of the site where its path was followed, and its product may lie lower at another. A table of the fastest reaction's rates takes each method's own fastest at each temperature. But on a layer each reaction's way in from the gas was followed too, and gives the top where it's the harder step. A layer's loss counts from the intact layer, with any co-reactant apart. It's that of one of the better-held molecules, so a weaker one may go sooner, and the last ones later. A method that has no value for it is given r²SCAN+rVV10's in the fates. Those and the uptakes are a freshly dosed layer's, before any co-reactant. A star marks what is bound to the surface, and ·H a molecule or ligand that has taken up a hydrogen.", "rates": {"about": "Rates are by transition-state theory, from each named method's energies on r²SCAN+rVV10's structures, with a value for each temperature. The spread is the range of the methods' logarithms. rev-vdW-DF2 and optB88-vdW are close kin, so their agreement shows little. Gases are ideal, with their translation, rigid rotation, symmetry number and spin. Calculated vibrations are r²SCAN+rVV10's harmonic ones, of the whole molecule and of the surface's light atoms that it engages. A small imaginary one counts as real, and any under 50 cm⁻¹ is raised to that. Estimated vibrations come from a rule of ours, which turns a gas's rigid motions into soft vibrations and is fitted to calculated ones, so their prefactors are only typical ones. On 919 calculated states, most of them outside that fit, it misses the free energy's thermal part by 12% on average (about 13-fold in a rate at 280 °C), and by far more with bulky ligands, so it's shifted to match a like calculated state where there is one. For a bulky precursor that is bonded or reacting on an insulator's layer, that shift instead comes from fits of ours to how tightly its structure is held, made on about 4,000 calculated states. With each face left out in turn, they miss those states' thermal part by 5% on average (about threefold in a rate at 250 °C). They're less sure in the most crowded states, and at a top that is no saddle. On a conductor's layer the same fits are used, and are less sure, since they were made on insulators. They're corrected there by half of their mean miss on the clean face, for that precursor or else for others. Every site is taken to cover 0.2 nm², to match the calculated one, to ignore its neighbours and to trap each molecule that strikes it while it's empty. Desorption follows from that by detailed balance. “At once” marks a constant over kT/h, about 10¹³ s⁻¹, where this theory fails and no spread is given. A reaction's rate is how fast an unreacted site is converted for good, if that were its only reaction. A product can fall back until its by-product leaves, or until a further step uses it up, which is assumed to take a second. Only the time that a site spends unreacted is counted, so a rate can exceed that step's. A reaction with no barrier, whose product lies below the bound molecule, is taken straight from the gas, with no wait as that molecule, so its rate is an upper limit. A layer's group that leaves as a molecule counts as lost only once it's in the gas. An H atom that splits off an arriving molecule on a metal is assumed not to return. The rate includes the wait for a molecule, so it can't exceed the collisions, and methods that all reach that limit may still differ on the barrier. Tunnelling, other conformers and a weakly bound molecule's free gliding are left out, so the spread isn't the whole error. These are single steps on an ideal face, and not rates of growth.", "celsius": [150, 250, 350], "pressures_Pa": {"precursor": 10, "inhibitor": 100, "co-reactant": 100}}, "surfaces": {"W(110)": {"is": "bare W(110)", "work_function_eV": {"r²SCAN+rVV10": 4.99}}, "SiO₂": {"is": "amorphous SiO₂ with 4.1 OH per nm²", "note": "This is one patch of 1.5 nm² of one glass, whose sites differ from each other and from other patches'. It has strained small rings, and hollows about 5 Å deep.", "slab's_band_edges_from_the_vacuum_eV": {"r²SCAN+rVV10": {"highest_filled": -8.15, "lowest_empty": -1.93}, "HSE06-D3(BJ)": {"highest_filled": -9.09, "lowest_empty": -1.75}}}}, "precursor_on_the_clean_surfaces": {"W(110)": {"cell": "1.13 nm², 64 atoms before the gas, 3×3 k-points and 510 eV", "doubts": ["Some of these results are doubtful; see the notes after them."], "whole_molecule": {"held_by": "3 bonds between its Hf and the face's W and 3 bonds between its N and the face's W", "shortest_distances_Å": {"its Hf to the face's W": 3.0, "its N to the face's W": 2.31}, "its_most_stretched_bond": "Hf–N, by 7%", "bader_charge_of_the_bound_molecule_e": -0.41, "binding_energy_eV": {"r²SCAN+rVV10": -3.84, "rev-vdW-DF2": -3.23, "optB88-vdW": -3.2, "spread": "0.64 eV (17%)"}, "vibrations": "calculated", "desorption": {"log10_prefactor_per_second_at_250_C": 23.9, "log10_rate_constant_per_second": {"r²SCAN+rVV10": [-21.7, -12.9, -7.0], "rev-vdW-DF2": [-14.5, -7.1, -2.2], "optB88-vdW": [-14.1, -6.8, -1.9], "spread": [7.6, 6.1, 5.1]}}}, "fastest_reaction_by_r²SCAN+rVV10_at_250_C": {"equation": "Hf(NEtMe)₄ → C₁₂H₃₁HfN₄* + H*, by C–H scission", "doubts": ["Some of these results are doubtful; see the notes after them."], "sort": "scission of one of its C–H bonds", "lengths_at_its_top_Å": {"C–H, parting": 1.49}, "bader_charge_of_the_gas's_atoms_at_its_end_e": -1.27, "reaction_energy_eV": {"r²SCAN+rVV10": -4.76, "rev-vdW-DF2": -4.0, "optB88-vdW": -3.85, "spread": "0.91 eV (19%)"}, "vibrations": "calculated", "log10_prefactor_per_second_at_250_C": 12.9, "notes_on_the_results": {"doubts": ["On its path the molecule comes near its periodic image, so the values include that contact."]}}, "other_reactions": [{"equation": "Hf(NEtMe)₄ → Hf(NEtMe)₃* + NEtMe*", "doubts": ["Some of these results are doubtful; see the notes after them."], "r²SCAN+rVV10": {"reaction_energy_eV": -3.97}, "notes_on_the_results": {"doubts": ["At 250 °C its product mostly falls back.", "On its path the molecule comes near its periodic image, so the values include that contact.", "Its reaction energy is that of a lower form of the product, to which no way was calculated."]}}], "notes_on_the_results": {"doubts": ["The bound molecule comes within 2.4 Å of its periodic image, so its energy includes that contact."]}}, "SiO₂": {"whole_molecule": {"held_by": "1 bond between its N and the face's Si, 1 bond between its Hf and the face's O and 1 hydrogen bond between its N and the face's H", "shortest_distances_Å": {"its N to the face's Si": 1.88, "its Hf to the face's O": 2.26, "its N to the face's H": 1.71}, "its_most_stretched_bond": "Hf–N, by 10%", "bader_charge_of_the_bound_molecule_e": 0.15, "binding_energy_eV": {"r²SCAN+rVV10": -1.71, "rev-vdW-DF2": -1.52, "optB88-vdW": -1.96, "HSE06-D3(BJ)": -1.72, "ωB97M-V": -1.78, "spread": "0.44 eV (26%)"}, "vibrations": "calculated", "desorption": {"log10_prefactor_per_second_at_250_C": 22.7, "log10_rate_constant_per_second": {"r²SCAN+rVV10": [4.2, 7.7, 10.1], "rev-vdW-DF2": [6.4, 9.5, 11.6], "optB88-vdW": [1.2, 5.3, 8.1], "HSE06-D3(BJ)": [4.0, 7.6, 10.0], "ωB97M-V": [3.2, 7.0, 9.5], "spread": [5.2, 4.2, 3.5]}}}, "fastest_reaction_by_r²SCAN+rVV10_at_250_C": {"equation": "O–H* + Hf(NEtMe)₄ → O–Hf(NEtMe)₃* + HNEtMe, with further changes of bonds", "doubts": ["Some of these results are doubtful; see the notes after them."], "sort": "exchange of its NEtMe with the face's O–H", "reaction_energy_with_the_by_product_in_the_gas_eV": {"r²SCAN+rVV10": -2.05, "rev-vdW-DF2": -2.0, "optB88-vdW": -2.23, "HSE06-D3(BJ)": -2.17, "ωB97M-V": -2.01, "spread": "0.23 eV (11%)"}, "desorption_barrier_of_the_by_product_eV": {"r²SCAN+rVV10": 1.4, "rev-vdW-DF2": 1.27, "optB88-vdW": 1.49, "HSE06-D3(BJ)": 1.35, "ωB97M-V": 1.51, "spread": "0.24 eV (17%)"}, "vibrations": "calculated", "notes_on_the_results": {"doubts": ["No barrier was found on the path to its product, so its rate is an upper limit.", "Bonds other than its own changed too, and the energies include that."]}}}}, "inhibitor_on_the_clean_surfaces": {"W(110)": {"cell": "1.13 nm², 64 atoms before the gas, 3×3 k-points and 510 eV", "whole_molecule": {"held_by": "1 bond between its N and the face's W", "shortest_distances_Å": {"its N to the face's W": 2.41}, "its_most_stretched_bond": "Si–N, by 6%", "bader_charge_of_the_bound_molecule_e": -0.08, "binding_energy_eV": {"r²SCAN+rVV10": -1.38, "rev-vdW-DF2": -1.11, "optB88-vdW": -1.14, "spread": "0.27 eV (20%)"}, "vibrations": "calculated", "desorption": {"log10_prefactor_per_second_at_250_C": 19.1, "log10_rate_constant_per_second": {"r²SCAN+rVV10": [3.1, 6.2, 8.3], "rev-vdW-DF2": [6.4, 8.8, 10.5], "optB88-vdW": [6.1, 8.6, 10.2], "spread": [3.3, 2.6, 2.2]}}}, "fastest_reaction_by_r²SCAN+rVV10_at_250_C": {"equation": "SiMe₃(NMe₂) → C₅H₁₄NSi* + H*, by C–H scission", "doubts": ["Some of these results are doubtful; see the notes after them."], "sort": "scission of one of its C–H bonds", "lengths_at_its_top_Å": {"C–H, parting": 1.39}, "bader_charge_of_the_gas's_atoms_at_its_end_e": -1.13, "reaction_energy_eV": {"r²SCAN+rVV10": -2.61, "rev-vdW-DF2": -2.16, "optB88-vdW": -2.03, "spread": "0.58 eV (22%)"}, "vibrations": "calculated", "log10_prefactor_per_second_at_250_C": 12.1, "notes_on_the_results": {"doubts": ["Its reaction energy is that of a lower form of the product, to which no way was calculated."]}}, "other_reactions": [{"equation": "SiMe₃(NMe₂) → SiMe₃* + NMe₂*", "doubts": ["Some of these results are doubtful; see the notes after them."], "r²SCAN+rVV10": {"reaction_energy_eV": -2.57}, "notes_on_the_results": {"doubts": ["No path was found.", "On its path the molecule comes near its periodic image, so the values include that contact."]}}]}, "SiO₂": {"whole_molecule": {"held_by": "1 hydrogen bond between its N and the face's H", "shortest_distances_Å": {"its N to the face's H": 1.61}, "its_most_stretched_bond": "Si–N, by 3%", "bader_charge_of_the_bound_molecule_e": 0.12, "binding_energy_eV": {"r²SCAN+rVV10": -1.08, "rev-vdW-DF2": -1.06, "optB88-vdW": -1.3, "HSE06-D3(BJ)": -1.18, "ωB97M-V": -1.06, "spread": "0.24 eV (22%)"}, "vibrations": "calculated", "desorption": {"log10_prefactor_per_second_at_250_C": 18.4, "log10_rate_constant_per_second": {"r²SCAN+rVV10": [6.5, 8.8, 10.3], "rev-vdW-DF2": [6.8, 9.0, 10.5], "optB88-vdW": [4.0, 6.7, 8.6], "HSE06-D3(BJ)": [5.4, 7.9, 9.6], "ωB97M-V": [6.9, 9.1, 10.6], "spread": [2.9, 2.4, 2.0]}}}, "fastest_reaction_by_r²SCAN+rVV10_at_250_C": {"equation": "O–H* + SiMe₃(NMe₂) → O–SiMe₃* + HNMe₂", "doubts": ["Some of these results are doubtful; see the notes after them."], "sort": "exchange of its NMe₂ with the face's O–H", "lengths_at_its_top_Å": {"O–H, parting": 2.16, "H–N, forming": 1.02, "Si–O, forming": 1.93}, "reaction_energy_with_the_by_product_in_the_gas_eV": {"r²SCAN+rVV10": -0.99, "rev-vdW-DF2": -0.92, "optB88-vdW": -1.02, "HSE06-D3(BJ)": -1.01, "ωB97M-V": -1.0, "spread": "0.10 eV (10%)"}, "desorption_barrier_of_the_by_product_eV": {"r²SCAN+rVV10": 0.51, "rev-vdW-DF2": 0.47, "optB88-vdW": 0.66, "HSE06-D3(BJ)": 0.54, "ωB97M-V": 0.54, "spread": "0.19 eV (37%)"}, "vibrations": "calculated", "log10_prefactor_per_second_at_250_C": 12.1, "notes_on_the_results": {"doubts": ["An approximate top stands in for its transition state, so its rate is rough.", "Its top is a saddle that a separate search of ours found, and wasn't converged again here."]}}}}, "inhibitor_layers": {"W(110)": {"form": "a layer of SiC₅H₁₄N from SiMe₃(NMe₂), held by C–W and N–W bonds (SiMe₃(NMe₂) → SiC₅H₁₄N* + ½ H₂)", "molecules_in_the_cell": 3, "molecules_per_nm2": 2.0, "height_Å": 5.4, "bonds_to_the_face": {"Si–W": {"for_each_molecule": 0.3, "mean_Å": 3.18}, "C–W": {"for_each_molecule": 2.3, "mean_Å": 2.36}, "N–W": {"for_each_molecule": 1.0, "mean_Å": 2.4}}, "share_of_the_face_hidden_from_above": 0.84, "widest_opening_from_above_Å": 1.4, "widest_opening_with_one_missing_Å": 7.0, "energy_of_adding_the_first_eV": {"r²SCAN+rVV10": -1.63, "rev-vdW-DF2": -1.39, "optB88-vdW": -1.34, "spread": "0.29 eV (18%)"}, "loss_by_heat": {"equation": "C₅H₁₄NSi* → CH₂* + C₄H₁₂NSi*", "doubts": ["Only the scission of one of each molecule's Si–C bonds was searched. Its other bonds may part far sooner.", "Some of these results are doubtful; see the notes after them."], "reaction_energy_eV": {"r²SCAN+rVV10": -0.3, "rev-vdW-DF2": -0.24, "optB88-vdW": -0.12, "spread": "0.18 eV (60%)"}, "vibrations": "calculated and estimated", "log10_rate_of_crossing_its_top_per_molecule_per_second": {"r²SCAN+rVV10": [10.7, 11.0, 11.3], "rev-vdW-DF2": [10.5, 10.9, 11.1], "optB88-vdW": [9.7, 10.2, 10.6], "spread": [1.0, 0.8, 0.7]}, "notes_on_the_results": {"doubts": ["By r²SCAN+rVV10 at 250 °C its product mostly falls back, so its rate of crossing is an upper limit on its decomposing by this path.", "In C₅H₁₄NSi* → CH₂* + C₄H₁₂NSi* nothing was followed to the gas. Its products lie where the path ended, which may be far above their lowest places. So the molecule may decompose nearly as fast as it crosses that top."]}}, "loss_by_H₂O": {"equation": "C₅H₁₄NSi* + H₂O → SiMe₃(NMe₂) + OH*", "doubts": ["Some of these results are doubtful; see the notes after them."], "reaction_energy_with_the_by_product_in_the_gas_eV": {"r²SCAN+rVV10": 0.43, "rev-vdW-DF2": 0.32, "optB88-vdW": 0.3, "spread": "0.13 eV (30%)"}, "the_same_with_the_product_settled_to_a_lower_form_which_the_rates_do_not_use_eV": {"r²SCAN+rVV10": 0.1, "rev-vdW-DF2": 0.02, "optB88-vdW": 0.02, "spread": "0.08 eV (80%)"}, "vibrations": "calculated", "log10_rate_per_molecule_per_second": {"r²SCAN+rVV10": [-1.4, -0.8, -0.4], "rev-vdW-DF2": [-1.6, -1.0, -0.5], "optB88-vdW": [-0.6, -0.1, 0.2], "spread": [1.0, 0.9, 0.7]}, "notes_on_the_results": {"doubts": ["The layer is crowded, in that its weakest molecule gains 0.3 eV less than a lone one in r²SCAN+rVV10. Any one molecule's loss can relieve that, so a fast loss may only thin the layer."]}}}, "SiO₂": {"form": "a layer of SiC₃H₉ from SiMe₃(NMe₂), held by Si–O bonds, in place of some of the face's H (SiMe₃(NMe₂) + H* → SiC₃H₉* + C₂H₇N)", "molecules_in_the_cell": 4, "molecules_per_nm2": 2.8, "height_Å": 3.1, "bonds_to_the_face": {"Si–O": {"for_each_molecule": 1.0, "mean_Å": 1.67}}, "share_of_the_face_hidden_from_above": 0.79, "widest_opening_from_above_Å": 3.2, "widest_opening_with_one_missing_Å": 5.1, "face's_protons_left_in_the_cell": {"O–H": 2}, "energy_of_adding_the_first_eV": {"r²SCAN+rVV10": -1.06, "rev-vdW-DF2": -0.97, "optB88-vdW": -1.11, "HSE06-D3(BJ)": -1.12, "ωB97M-V": -1.06, "spread": "0.15 eV (14%)"}, "loss_by_heat": {"equation": "C₃H₉OSi* + H* → C₃H₁₀OSi", "doubts": ["Some of these results are doubtful; see the notes after them."], "reaction_energy_with_the_by_product_in_the_gas_eV": {"r²SCAN+rVV10": 2.16, "rev-vdW-DF2": 1.95, "optB88-vdW": 2.21, "HSE06-D3(BJ)": 2.31, "ωB97M-V": 2.17, "spread": "0.36 eV (17%)"}, "vibrations": "calculated and estimated", "log10_rate_per_molecule_per_second": {"r²SCAN+rVV10": [-5.6, -1.4, 1.1], "rev-vdW-DF2": [-3.7, -0.4, 1.9], "optB88-vdW": [-6.0, -1.5, 1.2], "HSE06-D3(BJ)": [-7.2, -2.5, 0.2], "ωB97M-V": [-5.7, -1.7, 0.8], "spread": [3.5, 2.1, 1.7]}, "notes_on_the_results": {"doubts": ["Its top has no imaginary vibration among the atoms that were moved, so it's very flat, or needs more of the face to move.", "A path with a saddle 0.28 eV lower was passed over, for its poorer product or its other stages.", "The step C₃H₉OSi* + H* → C₃H₁₀OSi uses up a cell's 2 remaining acidic H, so by itself it can take at most 2 of its 4 molecules, and only thins the layer.", "The layer is crowded, in that its weakest molecule gains 0.4 eV less than a lone one in r²SCAN+rVV10. Any one molecule's loss can relieve that, so a fast loss may only thin the layer."]}}, "loss_by_H₂O": {"equation": "C₃H₉Si* + H₂O → C₃H₁₀OSi + H*", "doubts": ["Some of these results are doubtful; see the notes after them."], "reaction_energy_with_the_by_product_in_the_gas_eV": {"rev-vdW-DF2": 0.29, "optB88-vdW": 0.51, "HSE06-D3(BJ)": 0.46, "ωB97M-V": 0.45}, "vibrations": "calculated", "log10_rate_per_molecule_per_second": {"rev-vdW-DF2": [-12.5, -9.8], "HSE06-D3(BJ)": [-14.0, -11.0, -9.0], "ωB97M-V": [-13.4, -10.5, -8.6]}, "notes_on_the_results": {"doubts": ["The layer is crowded, in that its weakest molecule gains 0.4 eV less than a lone one in r²SCAN+rVV10. Any one molecule's loss can relieve that, so a fast loss may only thin the layer."]}}}}, "precursor_on_a_full_layer": {"W(110)": {"note": "These take the layer as given, though r²SCAN+rVV10 doesn't show it to stay at 150 or 250 or 350 °C.", "cell": "1.48 nm², with 147 atoms in the slab and its layer, 2×2 k-points and a cutoff of 510 eV", "whole_molecule": {"held_by": "no bond or hydrogen bond, going by distances", "shortest_distances_Å": {"its H to an inhibitor's H": 2.19}, "height_of_its_Hf_above_the_undisturbed_layer's_highest_heavy_atom_Å": 2.9, "bader_charge_of_the_bound_molecule_e": -0.01, "binding_energy_eV": {"r²SCAN+rVV10": -0.78, "rev-vdW-DF2": -0.68, "optB88-vdW": -1.04, "spread": "0.36 eV (46%)"}, "vibrations": "estimated", "desorption": {"log10_rate_constant_per_second": {"r²SCAN+rVV10": [12.4, "at once", "at once"], "rev-vdW-DF2": ["at once", "at once", "at once"], "optB88-vdW": [9.4, 11.5, 12.9]}}}, "fastest_reaction_by_r²SCAN+rVV10_at_250_C": {"equation": "Hf(NEtMe)₄ → C₁₂H₃₁HfN₄* + H*, by C–H scission", "doubts": ["Some of these results are doubtful; see the notes after them."], "sort": "scission of one of its C–H bonds", "lengths_at_its_top_Å": {"C–H, parting": 1.48}, "reaction_energy_eV": {"r²SCAN+rVV10": -0.63, "rev-vdW-DF2": -0.3, "optB88-vdW": -0.64, "spread": "0.34 eV (54%)"}, "vibrations": "estimated", "log10_prefactor_per_second_at_250_C": 12.7, "notes_on_the_results": {"doubts": ["By r²SCAN+rVV10 at 250 °C its H could return within a second, so its rate holds only if that H is carried off.", "The search moved inhibitors by up to 1.5 Å across the face, and the energies include that. No barrier to those moves was calculated, so the layer may block more than this shows."]}}, "other_reactions": [{"equation": "Hf(NEtMe)₄ → Hf(NEtMe)₃* + NEtMe*", "doubts": ["Some of these results are doubtful; see the notes after them."], "r²SCAN+rVV10": {"reaction_energy_eV": 0.73}, "notes_on_the_results": {"doubts": ["At 250 °C its product mostly falls back.", "The search moved inhibitors by up to 2.6 Å across the face, and the energies include that. No barrier to those moves was calculated, so the layer may block more than this shows."]}}]}, "SiO₂": {"note": "These take the layer as given, though r²SCAN+rVV10 doesn't show it to stay at 350 °C.", "whole_molecule": {"held_by": "no bond or hydrogen bond, going by distances", "shortest_distances_Å": {"its H to the face's O": 2.48}, "height_of_its_Hf_above_the_undisturbed_layer's_highest_heavy_atom_Å": 2.6, "bader_charge_of_the_bound_molecule_e": 0.0, "binding_energy_eV": {"r²SCAN+rVV10": -0.74, "rev-vdW-DF2": -0.62, "optB88-vdW": -1.07, "HSE06-D3(BJ)": -0.77, "ωB97M-V": -0.9, "spread": "0.45 eV (61%)"}, "vibrations": "estimated", "desorption": {"log10_rate_constant_per_second": {"r²SCAN+rVV10": [12.9, "at once", "at once"], "rev-vdW-DF2": ["at once", "at once", "at once"], "optB88-vdW": [9.1, 11.3, 12.7], "HSE06-D3(BJ)": [12.6, "at once", "at once"], "ωB97M-V": [11.1, 12.9, "at once"]}}}}}, "precursor_on_a_layer_with_one_molecule_missing": {"W(110)": {"note": "These take the layer as given, though r²SCAN+rVV10 doesn't show it to stay at 150 or 250 or 350 °C.", "cell": "1.48 nm², with 126 atoms in the slab and its layer, 2×2 k-points and a cutoff of 510 eV", "not_searched": ["No further reaction was searched, since in the learned potential the precursor reacts freely with the face itself."], "whole_molecule": {"held_by": "bonding of its N to the face's W and bonding of its Hf to the face's W", "shortest_distances_Å": {"its Hf to the face's W": 3.16, "its N to the face's W": 2.27}, "height_of_its_Hf_above_the_undisturbed_layer's_highest_heavy_atom_Å": -1.9, "bader_charge_of_the_bound_molecule_e": -0.31, "binding_energy_eV": {"r²SCAN+rVV10": -2.15, "rev-vdW-DF2": -1.65, "optB88-vdW": -1.88, "spread": "0.50 eV (23%)"}, "vibrations": "estimated", "desorption": {"log10_prefactor_per_second_at_250_C": 25.3, "log10_rate_constant_per_second": {"r²SCAN+rVV10": [-0.1, 4.8, 8.1], "rev-vdW-DF2": [5.9, 9.6, 12.1], "optB88-vdW": [3.1, 7.4, 10.2], "spread": [6.0, 4.8, 4.0]}}}, "fastest_reaction_by_r²SCAN+rVV10_at_250_C": {"equation": "Hf(NEtMe)₄ → C₁₂H₃₁HfN₄* + H*, by C–H scission", "sort": "scission of one of its C–H bonds", "lengths_at_its_top_Å": {"C–H, parting": 1.48}, "reaction_energy_eV": {"r²SCAN+rVV10": -3.41, "rev-vdW-DF2": -2.74, "optB88-vdW": -2.85, "spread": "0.67 eV (20%)"}, "vibrations": "estimated", "log10_prefactor_per_second_at_250_C": 13.3}}, "SiO₂": {"note": "These take the layer as given, though r²SCAN+rVV10 doesn't show it to stay at 350 °C.", "whole_molecule": {"held_by": "no bond or hydrogen bond, going by distances", "shortest_distances_Å": {"its H to the face's Si": 3.05}, "height_of_its_Hf_above_the_undisturbed_layer's_highest_heavy_atom_Å": 2.3, "bader_charge_of_the_bound_molecule_e": 0.01, "binding_energy_eV": {"r²SCAN+rVV10": -0.82, "rev-vdW-DF2": -0.75, "optB88-vdW": -1.19, "HSE06-D3(BJ)": -0.92, "ωB97M-V": -0.94, "spread": "0.44 eV (54%)"}, "vibrations": "estimated", "desorption": {"log10_rate_constant_per_second": {"r²SCAN+rVV10": [12.0, "at once", "at once"], "rev-vdW-DF2": [12.8, "at once", "at once"], "optB88-vdW": [7.6, 10.0, 11.7], "HSE06-D3(BJ)": [10.8, 12.6, "at once"], "ωB97M-V": [10.6, 12.5, "at once"], "spread": [5.2, null, null]}}}, "other_reactions": [{"equation": "O–[C₃H₉Si]* + Hf(NEtMe)₄ → O–Hf(NEtMe)₃* + [C₃H₉Si]NEtMe, where the inhibitor's group is in square brackets, and the product has changes beyond this equation (with the last product in the gas, 1 N–H bond formed with the surface's H)", "doubts": ["Some of these results are doubtful; see the notes after them."], "r²SCAN+rVV10": {"reaction_energy_with_the_by_product_in_the_gas_eV": -2.08}, "notes_on_the_results": {"doubts": ["Other bonds changed too, or an inhibitor was pushed up, and the energies include that."]}}]}}, "comparison": {"about": "These are calculated steps on ideal slabs, and no forecast of whether or where a film grows, even where the methods agree. A rule that we built on such steps called 22 of 50 published cases of selective deposition rightly (44%), where always saying “no selectivity” gets 25. What follows comes from the same states as the rates above. The precursor's uptake is how often an empty site gains it for at least a second. Where the bound molecule stays that long, every collision is assumed to count, less any that a calculated saddle before that state turns back. Otherwise it's the collisions times the chance of its likeliest reaction that leaves its central atom there. It has a range where a product can fall back or carry that atom off, or where the whole molecule, if it ignored its neighbours, would fill most sites but leaves within a second, as the further step that uses that state up takes a second or no time. Where r²SCAN+rVV10 has a by-product leave within that second, its calculated exit is the further step, and gives no range. By our own criterion the inhibitor stays where a lone molecule takes the layer's form within 100 s at 100 Pa, and then can't return to the gas within a second. A form that loses an H to a metal, or an acidic one to a bare metallic nitride's N or a metal's adsorbed O (whose hop to the metal is assumed), stays instead unless it's over 0.2 eV uphill in free energy, with that H adsorbed or gone as H₂ at 0.1 Pa, and always where we lack the H's energy. The layer is then taken to be complete, unless heat removes one of its molecules, or takes one over the top of a scission on a metal (other than a β hydrogen's), within a second, which may only thin it, and the precursor then has no rate. Nor has it where a form that wouldn't last crosses such a top, or loses one of two fragments other than H, sooner than it returns to the gas. Otherwise, where no form stays the surface is taken to be clean, though a few molecules may still break there, and where only another form does, whose layer wasn't calculated, the precursor has no rate. A layer is full by our own cut-off on what a further molecule gains, and a missing molecule's site is as it was before the inhibitor came. Further bonds, cross-links and reactions of a molecule's leftover ligands are left out, and only a few sorts of loss were searched. A form that has given off a by-product is assumed not to return, though on a hydroxylated oxide it might, by taking a neighbouring OH's proton.", "the_inhibitor's_fate": {"W(110)": {"note": "These leave out a possible way of decomposing, which wasn't searched.", "r²SCAN+rVV10": ["thins or decomposes", "thins or decomposes", "thins or decomposes"], "rev-vdW-DF2": ["thins or decomposes", "thins or decomposes", "thins or decomposes"], "optB88-vdW": ["thins or decomposes", "thins or decomposes", "thins or decomposes"]}, "SiO₂": {"r²SCAN+rVV10": ["stays", "stays", "is thinned by heat"], "rev-vdW-DF2": ["stays", "stays", "is thinned by heat"], "optB88-vdW": ["stays", "stays", "is thinned by heat"], "HSE06-D3(BJ)": ["stays", "stays", "is thinned by heat"], "ωB97M-V": ["stays", "stays", "is thinned by heat"]}}, "log10_of_the_precursor's_uptake_on_W(110)_over_that_on_SiO₂": {"without the inhibitor": {"r²SCAN+rVV10": [0.0, 0.0, 0.0], "rev-vdW-DF2": [0.0, 0.0, 0.0], "optB88-vdW": [0.0, 0.0, 0.0], "spread": [0.0, 0.0, 0.0]}}, "at_250_C": {"the inhibitor": "By r²SCAN+rVV10, on W(110) the inhibitor thins or decomposes, and on SiO₂ it stays. On W(110) heat breaks up a better-held molecule of the layer in very roughly 10^-11 s (C₅H₁₄NSi* → CH₂* + C₄H₁₂NSi*, -0.3 eV), though its fragments may rejoin. What that leaves can differ from the calculated gap. On W(110) H₂O removes a better-held molecule of the layer in about 10^1 s (C₅H₁₄NSi* + H₂O → SiMe₃(NMe₂) + OH*, +0.4 eV), which may only thin it, as it's crowded. What that leaves can differ from the calculated gap. On SiO₂ the inhibitor's own barrier is rough, as its top is no saddle. On SiO₂ heat removes a better-held molecule of the layer in very roughly 10^1 s (C₃H₉OSi* + H* → C₃H₁₀OSi, +2.2 eV), but that uses up the acidic H, and so only thins it. What that leaves can differ from the calculated gap. On SiO₂ one more molecule would still lower the free energy, by about 0.5 eV. On SiO₂ our full layer is denser than most measured trimethylsilyl layers on silica, so a real one may block far less.", "without the inhibitor": "By r²SCAN+rVV10, on W(110) the precursor binds by 3.8 eV and stays, and is assumed to be taken up at every collision, which is an upper limit, as any barrier on its way in is left out. On SiO₂ the precursor is taken up by reacting (O–H* + Hf(NEtMe)₄ → O–Hf(NEtMe)₃* + HNEtMe, with further changes of bonds), at about 10^4 s⁻¹. On SiO₂ DFT didn't search for a barrier on the way to that path's start, so the rate may be too high. Its calculated uptake is within tenfold on the two by all 3 methods. It's over 1 s⁻¹ on both by all 3 methods."}}, "run_times": {"about": "Measured hours of all the calculations that this pair draws on, most of which other records share. A card is a GPU.", "programs": ["dft", "dft", "PET-MAD-S 1.6.0", "dft-python", "simple-dftd3 1.7"], "r²SCAN+rVV10": {"core_hours": 1933.18}, "rev-vdW-DF2": {"core_hours": 124.11}, "optB88-vdW": {"core_hours": 131.02}, "HSE06-D3(BJ)": {"core_hours": 4.01, "card_hours": 0.21}, "ωB97M-V": {"core_hours": 14.44, "card_hours": 0.41}, "searches, and other runs": {"core_hours": 570.83, "card_hours": 0.23}}}